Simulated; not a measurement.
{"formula": "Au2SbF8", "space_group": "C2/m", "property": "lattice thermal conductivity", "of": {"temperature_K": 600}, "method": {"name": "the phonons' Boltzmann equation with three-phonon, four-phonon and isotope scattering but none by electrons, and wave-like tunnelling between branches, on forces from r²SCAN+rVV10", "program": "The DFT code, phono3py 4.13 and FourPhonon 1.3, with our own scripts for the force constants", "known_error": "In our tests near 300 K, some in PBEsol, crystals that were too anharmonic for this method or had imaginary modes came out at 0.3 to 4 times the measured value."}, "notes": ["The crystal is taken as perfectly ordered, and any mixing of its elements on one kind of site, as in a solid solution, would usually lower the conductivity, and greatly if their masses differ widely.", "An element's sites are numbered in the order in which the structure lists them.", "The supercells' electrons are smeared by 0.2 eV, which weakens any anomaly that comes from the Fermi surface.", "Wavevectors q are in the reciprocal axes of the conventional cell.", "The values leave out spin–orbit coupling."], "caution": "Some of these results are doubtful; see the notes after them.", "values": {"conductivity_W_per_m_K": null}, "structure": {"cell": {"a": 9.064, "b": 5.347, "c": 6.452, "beta": 86.59}, "sites": [["Au", "4i", 0.2606, 0, 0.4704], ["Sb", "2a", 0, 0, 0], ["F", "4i", 0.0928, 0, 0.2677], ["F", "4i", 0.4046, 0, 0.675], ["F", "8j", 0.129, 0.2449, 0.8903]], "relaxed_in": "r²SCAN+rVV10", "starting_structure": "a calculated one from the Alexandria database"}, "ground_state": {"method": "r²SCAN+rVV10", "program": "dft", "energy_above_hull_meV_per_atom": 72, "magnetic_order": "none"}, "notes_on_the_results": {"notes": ["The conductivity isn't settled, since at 600 K the calculated widths of its phonons are on average 22.4% of their frequencies, counting none as over 100%, and we trust this perturbation theory only up to 8%. Without four-phonon scattering, whose calculated rates are unsure once they are so high, the mean width would be 9.4%. The fitted force constants give no imaginary phonon.", "Much of the heat would pass by tunnelling between modes, which this method overestimates in a crystal of weakly bound layers, chains or molecules. The solution itself came to 0.76 W/(m K), as a mean over directions. That and the figures below may be far off, and count as no values. In our tests, crystals that were too anharmonic mostly came out at 0.4 to 0.9 times their measured conductivities, but CuI at 4 times. The force constants were fitted to the forces in 128 randomly displaced supercells, without the long-range forces of Born charges, which need a gap.", "By direction, the solution came to 0.77 W/(m K) along a, 0.84 along b and 0.70 along c, and its principal values are 0.38, 0.84 and 1.05. The lowest lies 40° from the normal to a and b. The lowest isn't settled, since much of it is tunnelling between modes, which this method overestimates across weakly bound layers or chains.", "In r²SCAN+rVV10 the crystal has no gap, or one of under 0.1 eV. Heat that electrons carry, which is most of a good metal's, is left out, and so is their scattering of phonons. In our test, InAs, InSb and black phosphorus, whose calculated gaps are under 0.1 eV, came within 13% of their measured conductivities. Cu, TiC and θ-TaN came within 15% of the lattice's part in published calculations that have that scattering, but W was 4 times as high. Al was about 2 to 3.5 times as high as published even without it. TiN, HfN, TaC and NbC, which were checked for their high values, were 4 to 9 times as high as published lattice parts.", "The heat capacity is 2.77 MJ/(m³ K). In displacements as large as classical thermal motion's, the cubic forces are 26% of the harmonic ones. The strongest bonds set that figure, which says little of a loosely held atom. Over all the modes, most of which carry little heat, the phonons' widths are on average 22.4% of their frequencies, and would be 9.4% without four-phonon scattering. Four-phonon collisions make 46% of the scattering of those that carry the heat.", "Half of the heat is carried by phonons below 39 cm⁻¹, and nine tenths below 165, in a spectrum that reaches 700 and whose widest gap runs from 292 to 548. Half is carried by free paths of over 0.89 nm, in modes that hold 2.7% of the heat capacity. Half is carried by phonons that are faster than 1.9 km/s, and half by those that live longer than 0.55 ps. These medians follow whichever modes still carry the heat, so more scattering can raise them.", "By frequency, in steps of 25 cm⁻¹ from zero, the shares of the heat are 21, 35, 12, 10, 6, 5, 4, 3 and 2%, with 3% above 225. By branch, counted from the lowest at each wavevector, the first 6 carry 13, 24, 18, 5, 4 and 4%, and the other 27 together 31%.", "These are the 8 modes with the largest shares of the heat on this mesh of 810 wavevectors, each with its number of equivalent wavevectors, its frequency, speed and lifetime, and their joint share: branch 3 at q = (1/5, 0, 0), ×2, 21 cm⁻¹, 3.6 km/s, 4.0 ps, 2.7%; branch 2 at q = (0, 1/9, 1/9), ×4, 16 cm⁻¹, 2.7 km/s, 4.7 ps, 2.6%; branch 2 at q = (1/5, 1/9, 0), ×4, 21 cm⁻¹, 3.0 km/s, 3.1 ps, 2.2%; branch 3 at q = (1/5, 1/9, 0), ×4, 29 cm⁻¹, 3.8 km/s, 1.7 ps, 2.0%; branch 3 at q = (0, 1/9, 1/9), ×4, 30 cm⁻¹, 3.8 km/s, 1.8 ps, 1.9%; branch 3 at q = (0, 0, 1/9), ×2, 16 cm⁻¹, 3.4 km/s, 4.6 ps, 1.9%; branch 3 at q = (0, 1/9, 0), ×2, 28 cm⁻¹, 4.0 km/s, 1.8 ps, 1.3%; branch 3 at q = (1/5, 1/9, −1/9), ×4, 30 cm⁻¹, 3.4 km/s, 1.7 ps, 1.3%. The modes nearest Γ also stand for the longer waves that the mesh misses, so their shares, and those of the lowest frequencies, depend on the mesh. The four-phonon rates are sampled at random, so the lifetime and share of a mode that is scattered mostly that way can be far off.", "It would be 48% higher without four-phonon scattering, the same with one isotope of each element, and 1% lower by relaxation times, which treat every collision as resisting the flow. Tunnelling between modes gives 64% of it, or 0.48 W/(m K), which is left out of the shares of the heat above. Our own correction for the longest sound waves, which phono3py's mesh samples poorly, gives 3% of the conductivity. In grains of 100 nm, whose walls scatter every phonon, it is 0.75 W/(m K), or 99% as much. That includes 0.48 W/(m K) of tunnelling, which was calculated again with the walls' scattering added to the modes' widths. Of the heat in those grains, tunnelling aside, half is carried below 40 cm⁻¹ and nine tenths below 167, and the lowest three branches carry 54%. Tunnelling isn't calculated again for the mean values without four-phonon scattering and with one isotope of each element, but is held at 0.48 W/(m K).", "By the fitted force constants, the lowest optical mode at Γ is 32 cm⁻¹, with 99% of its kinetic energy on F (76% on F3 and 12% on F2); and the lowest mode of the waves that double the cell, at the zone-boundary point q = (1, 0, 0), is 20 cm⁻¹, moving the atoms mostly along b, with 78% of its kinetic energy on Au and 22% on F. Under 40 cm⁻¹ the fit can be off by tens of cm⁻¹, and can hide a weak instability. A mode can be low because its atoms are heavy, so these shares needn't show which atom is held most loosely.", "At 600 K its phonons are strongly damped. Heat then also shifts their frequencies, which is left out, and can change the value by a third or more.", "A separate calculation of its harmonic spectrum, by frozen waves, found no imaginary mode at its own wavevectors.", "The remaining notes are on the crystal's structure and ground state.", "The crystal's relaxation moved far from the starting structure.", "The ground state's Fermi level lies about 0.9 eV below a gap of about 1.0 eV, with 1 hole between them for every 11 atoms.", "In our runs, under 1% of the halogen-rich crystals that began from a measured structure were metals without moments. So the real crystal may distort, split its valences or take moments, and have a gap, though HSE06 seldom opened one in such a metal's own structure."]}, "run_times": {"this_property": ["Drawing of randomly displaced supercells: 2 s on 4 vCPUs (AMD EPYC).", "r²SCAN+rVV10 single point, 132 runs: from 9 s (33 atoms, 3×3×3 k-mesh) to 70 s (55 atoms, 4×4×4 k-mesh) on 16 vCPUs, summing to 49 min.", "phono3py and FourPhonon, phonon Boltzmann transport with three-phonon scattering and randomly sampled four-phonon processes, after a fit of force constants to given forces (11 atoms, 810 three-phonon q-points): 4.8 min on 16 vCPUs (Intel Xeon).", "Together these used 14 vCPU-hours."]}}